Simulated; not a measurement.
{"formula": "Ba2CaRuO6", "space_group": "Fm-3m", "property": "magnetic moments under pressure", "method": {"name": "r²SCAN, from cells of slightly less and more volume with the shape and atoms relaxed, at 0 K", "program": "dft", "known_error": "In our tests of r²SCAN on three strongly magnetic metals, the net moment's fall with pressure was within 12% of the measured one in two of them, but three times too small in YFe₂, and in 29 crystals whose d ln m/d ln V was 1 or more, another meta-GGA found no magnetic order in half, and typically differed by a factor of two in the rest."}, "notes": ["The remaining notes are on the crystal's structure and ground state.", "Without a U, r²SCAN can turn an insulating oxide or halide with moments into a metal.", "r²SCAN can give a metal moments that are too large, or that the real one lacks, and can choose the wrong order."], "caution": "The crystal's structure or ground state is in some doubt; see the notes after the results.", "structure": {"cell": {"a": 8.343}, "sites": [["Ba", "8c", 0.25, 0.25, 0.25], ["Ca", "4a", 0, 0, 0], ["Ru", "4b", 0.5, 0.5, 0.5], ["O", "24e", 0.2707, 0, 0]], "relaxed_in": "r²SCAN", "starting_structure": "a calculated one from the Open Quantum Materials Database"}, "values": {"log_moment_slope_with_log_volume": 0.06, "hydrostatic_bulk_modulus_GPa": 122}, "ground_state": {"method": "r²SCAN", "program": "dft", "energy_above_hull_meV_per_atom": 0, "magnetic_order": "ferromagnetic"}, "notes_on_the_results": {"notes": ["With 2% less and more volume (steps of 0.02 in ln V), and the shape and atoms relaxed, in the same magnetic order, the pressure changes by +2.56 and −2.33 GPa, which is a bulk modulus of 122 GPa.", "The integral of the spin density's size, which is 0.21 μB per atom, changes by −0.12% when squeezed and by +0.13% when stretched, so d ln m/d ln V is 0.06. The net moment doesn't change.", "The remaining notes are on the crystal's structure and ground state.", "The Ru ions lie on a symmetry axis and, by a rough count from the net moment, may have their d level partly filled. Uniform strains that split it led to no clearly lower state, but no run started from a Jahn–Teller distortion that alternates from ion to ion. So r²SCAN could have missed a gap that needs such a distortion, or an order of the orbitals or charges.", "The ground state leaves out spin–orbit coupling, which is strong on Ru, and can change or remove the moments, and with them the order and any gap."]}, "run_times": {"this_property": ["r²SCAN relaxation in a fixed cell, 3 runs (10 atoms, 9×9×9 k-mesh, spin-polarised): from 7 s (1 step) to 8 s (3 steps) on 16 vCPUs (AMD EPYC), summing to 22 s."]}}